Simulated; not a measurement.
{"formula": "ThPb3", "space_group": "Pm-3m", "property": "electric field gradients and quadrupole couplings", "method": {"name": "r²SCAN", "program": "dft", "known_error": "In our tests on 74 crystals, 83 quadrupole couplings of various elements lay typically 10% from the measured ones, and within 25% four times in five, though small ones can be far off."}, "notes": ["The gradients are for atoms at rest. Vzz is the tensor's principal value of largest size.", "Spin–orbit coupling is left out, which can move the gradients at and beside Th and Pb. In our tests it moved some heavy elements' by next to nothing, and Bi's in Bi₂Se₃ by over half.", "We haven't compared a gradient at Pb with measurement, so the known error doesn't cover it."], "caution": "The crystal's structure or ground state is in some doubt; see the notes after the results.", "structure": {"cell": {"a": 4.894}, "sites": [["Th", "1a", 0, 0, 0], ["Pb", "3c", 0, 0.5, 0.5]], "relaxed_in": "r²SCAN", "starting_structure": "a measured one from the Crystallography Open Database"}, "values": {"sites": {"Th": {"Vzz_1e21_V_per_m2": 0.0}, "Pb": {"Vzz_1e21_V_per_m2": 48.7, "asymmetry": 0.0, "Vzz_axis": "along ⟨100⟩"}}}, "ground_state": {"method": "r²SCAN", "program": "dft", "energy_above_hull_meV_per_atom": 0, "magnetic_order": "none"}, "notes_on_the_results": {"notes": ["Among the atoms of Pb, Vzz lies along 3 different directions.", "By Löwdin's projections, Pb's p orbital along the axis of Vzz holds 0.67 electrons, and the two across it 0.90 each on average. These counts move charge from anions to cations, so they compare only between sites with like neighbours, and to about 0.03 electron. In our tests such counts followed large changes of a gradient, but not always those of about 10%.", "The remaining notes are on the crystal's structure and ground state.", "Spin–orbit coupling takes the ground state's density of states at the Fermi level from 0.76 to 0.95 per eV per atom. So large a change may come from a sharp peak, and is then unreliable."]}, "run_times": {"this_property": ["r²SCAN single point with electric field gradients, 2 runs (4 atoms): 13 s (3,456 k-points) and 19 s (8,788 k-points) on 4 vCPUs (AMD EPYC).", "r²SCAN single point (4 atoms, 2,048 k-points): 9 s on 4 vCPUs (AMD EPYC).", "Together these used 2.7 vCPU-minutes."]}}